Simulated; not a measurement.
{"formula": "NiCr2V3(PO4)6", "space_group": "P1", "property": "effective masses", "method": {"name": "r²SCAN+U without spin–orbit coupling or phonons, as the bare bands' conductivity masses, averaged over each edge's carriers at 300 K", "program": "The DFT code and BoltzTraP2 26.3.1"}, "notes": ["A carrier's mass is the harmonic mean over directions.", "The distance to the next band is the least at one k-point, among the states within 0.1 eV of the edge.", "A density-of-states mass is that of one band with both spins which would hold as many carriers.", "The moments are held in their order, which a real crystal may have lost at 300 K. Another order, even of nearly the same energy, can halve or double a heavy mass.", "Values are capped at 50 mₑ. A heavier mass is only rough, and the interpolation's noise can make it far too light.", "These masses can depend strongly on the U, and with the same U two codes differed by a quarter in one of our tests. Real carriers in such a crystal may hop as small polarons, which are left out.", "Coordinates of k are in the reciprocal axes of the conventional cell.", "The remaining notes are on the crystal's structure and ground state.", "In our tests on oxides, the gap in r²SCAN with a U missed measured ones by 0.5 eV on average, and was about as often too wide as too narrow.", "r²SCAN+U can choose the wrong magnetic order, or give one to a crystal that really has none.", "With a U, an order of the d orbitals can distort a crystal far more than it really does."], "caution": "Some of these results are doubtful; see the notes after them.", "structure": {"cell": {"a": 8.264, "b": 8.266, "c": 8.273, "alpha": 62.32, "beta": 62.14, "gamma": 62.16}, "sites": [["Ni", "1a", 0, 0, 0], ["Cr", "1a", 0.1427, 0.1428, 0.1423], ["Cr", "1a", 0.6409, 0.6389, 0.6417], ["V", "1a", 0.2819, 0.2854, 0.2822], ["V", "1a", 0.4968, 0.4951, 0.4983], ["V", "1a", 0.7828, 0.7819, 0.7875], ["P", "1a", 0.0957, 0.6899, 0.3907], ["P", "1a", 0.1887, 0.5972, 0.8915], ["P", "1a", 0.391, 0.0951, 0.6904], ["P", "1a", 0.598, 0.8913, 0.1914], ["P", "1a", 0.6887, 0.3885, 0.096], ["P", "1a", 0.893, 0.189, 0.5987], ["O", "1a", 0.0336, 0.6378, 0.8169], ["O", "1a", 0.0468, 0.2056, 0.3908], ["O", "1a", 0.089, 0.8921, 0.2443], ["O", "1a", 0.1406, 0.5363, 0.3129], ["O", "1a", 0.1624, 0.7491, 0.9578], ["O", "1a", 0.2031, 0.3906, 0.0432], ["O", "1a", 0.2441, 0.088, 0.8934], ["O", "1a", 0.2542, 0.6345, 0.4734], ["O", "1a", 0.3185, 0.138, 0.5356], ["O", "1a", 0.3917, 0.045, 0.2036], ["O", "1a", 0.3967, 0.5709, 0.7332], ["O", "1a", 0.4736, 0.2537, 0.6371], ["O", "1a", 0.5344, 0.3133, 0.1383], ["O", "1a", 0.5481, 0.891, 0.7043], ["O", "1a", 0.5708, 0.7325, 0.398], ["O", "1a", 0.633, 0.4717, 0.2544], ["O", "1a", 0.6417, 0.8145, 0.0364], ["O", "1a", 0.7001, 0.5438, 0.893], ["O", "1a", 0.734, 0.3971, 0.5708], ["O", "1a", 0.75, 0.9565, 0.1666], ["O", "1a", 0.8198, 0.0342, 0.6393], ["O", "1a", 0.8918, 0.2421, 0.0898], ["O", "1a", 0.8927, 0.6994, 0.5476], ["O", "1a", 0.9588, 0.1659, 0.7494]], "relaxed_in": "r²SCAN+U (U = 2.4 eV on Ni, 1 eV on Cr and 1 eV on V)", "starting_structure": "a calculated one from the Materials Project"}, "values": {"electron_mass_mₑ": "over 50", "electron_masses_by_direction_mₑ": {"at 6° from [1−10]": "over 50", "at 16° from the normal to the ab plane": "over 50", "at 6° from [111]": "over 50"}, "electron_density_of_states_mass_mₑ": 15, "effective_density_of_conduction_states_at_300_K_per_cm3": 1.5e+21, "conduction_bottom_at": "zone-boundary point k = (0.5, 0.5, 0.5)", "distance_to_the_next_conduction_band_of_its_spin_eV": 0.0, "distance_to_the_conduction_bottom_of_the_other_spin_eV": 0.3, "hole_mass_mₑ": "over 50", "hole_masses_by_direction_mₑ": {"at 17° from [01−1]": "over 50", "at 19° from c": "over 50", "at 12° from the normal to the bc plane": "over 50"}, "hole_density_of_states_mass_mₑ": 19, "effective_density_of_valence_states_at_300_K_per_cm3": 2.1e+21, "valence_top_at": "zone-boundary point k = (0.5, 0, 0.5)", "distance_to_the_next_valence_band_of_its_spin_eV": 0.2, "distance_to_the_valence_top_of_the_other_spin_eV": 0.02}, "ground_state": {"method": "r²SCAN+U", "program": "dft", "energy_above_hull_meV_per_atom": 69, "magnetic_order": "ferrimagnetic", "kind_of_order_is_decided_in_this_method": false}, "notes_on_the_results": {"notes": ["Electrons, whose edge lies at the zone-boundary point k = (0.5, 0.5, 0.5): 79 mₑ at 6° from [1−10], 100 at 16° from the normal to the ab plane and 160 at 6° from [111], with a harmonic mean of 110. Their density-of-states mass, that of one band with both spins which would hold as many carriers as all their valleys do, is 15.5 mₑ. At the edge's own wavevector, the next band of its spin lies 0.01 eV higher. Among the states within 0.1 eV of the edge, that vertical distance falls to zero. The other spin's edge lies about 0.30 eV higher.", "Holes, whose edge lies at the zone-boundary point k = (0.5, 0, 0.5): 74 mₑ at 17° from [01−1], 150 at 19° from c and 340 at 12° from the normal to the bc plane, with a harmonic mean of 130. Their density-of-states mass, that of one band with both spins which would hold as many carriers as all their valleys do, is 19.4 mₑ. At the edge's own wavevector, the next band of its spin lies 0.25 eV lower. Among the states within 0.1 eV of the edge, that vertical distance falls to about 0.20 eV. The other spin's edge lies about 0.02 eV lower.", "The gap of these bands, 0.51 eV, is well under HSE06's, 1.78, but HSE06 can overstate the gaps of such compounds, so either may be the nearer.", "The real crystal may be a metal, without these band edges.", "The remaining notes are on the crystal's structure and ground state.", "The crystal's structure is within 0.1 Å of space group R3.", "The crystal's relaxation began in space group R3 with 36 atoms in the primitive cell, and didn't keep that symmetry.", "The magnetic order is undecided, since the lowest states are too close to rank with confidence."], "on_the_method": {"known_error": "We have no test on magnets or on bands as narrow as its electrons' and holes', whose masses depend strongly on the functional and the U, and whose real carriers often hop as small polarons."}}, "run_times": {"this_property": ["r²SCAN+U single point with band energies, 5 runs (36 atoms, 192 k-points, spin-polarised): from 2.2 min (bands at 1 k-point) to 13 min (bands at 320 k-points) on 16 vCPUs, summing to 26 min.", "BoltzTraP2, band interpolation and Boltzmann transport (36 atoms, 8 bands, 63 irreducible k-points): 3 s on 4 vCPUs (AMD EPYC).", "Together these used 6.9 vCPU-hours."]}}